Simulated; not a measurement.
{"formula": "PaHBrCl", "space_group": "R3m", "property": "relaxed structure and formation energy", "method": {"name": "r²SCAN+rVV10", "program": "dft", "known_error": "On compounds of Pa to Cm in our tests, with or without rVV10, it missed over 50 measured formation enthalpies by 0.07 to 0.08 eV per atom and 147 volumes by 2.2% on average. Its competing phases and elements may have used any of our builds. Put on one zero, their energies agreed within 0.13 meV per atom in nine of ten, but about one magnetic run in fifty ended in another state."}, "notes": ["A learned potential took the relaxation's first steps, and DFT finished it. No distortion of lower symmetry was looked for, except any that an order of spins or orbitals brings, so the crystal may be unstable against one.", "The values with spin–orbit coupling rest on a further run, with no atom moved and the spins started along c. All the others leave it out. With Pa to Cm we haven't tested the coupling's effect on the formation energy against measurement, and it can differ much between functionals and between programs.", "The hull is built from a list of measured and predicted phases of these elements, in the same method. Most of those were relaxed by a learned potential and then loosely by DFT, which in a few left the potential's cell as it was.", "In our tests the cohesive energies of Th to Cm missed by up to 1 eV per atom.", "The formation energy leaves out zero-point energy, which matters with so much hydrogen.", "Our list of phases has no other structure of this formula, so none was compared.", "Few compounds of Pa have been made, so a missing competing phase is likelier than usual.", "A partly filled 5f shell has several states in r²SCAN, and a calculation can end in one that is up to 0.1 eV per atom above the lowest, with another gap and another ranking of the magnetic orders. In our tests, r²SCAN's volumes for metals with moments on uranium, plutonium or americium ran from 6% too small to 15% too large.", "Protactinium has no stable isotope, so this crystal is radioactive.", "Without a U, r²SCAN+rVV10 can turn an insulating oxide or halide with moments into a metal.", "r²SCAN+rVV10 can give a metal moments that are too large, or that the real one lacks, and can choose the wrong order."], "caution": "Some of these results are doubtful; see the notes after them.", "structure": {"cell": {"a": 3.826, "c": 20.836}, "sites": [["Pa", "3a", 0, 0, 0], ["H", "3a", 0, 0, 0.3342], ["Br", "3a", 0, 0, 0.7653], ["Cl", "3a", 0, 0, 0.5771]], "relaxed_in": "r²SCAN+rVV10", "before_relaxation": {"source": "a calculated one from the Alexandria database", "space_group": "R3m", "cell": {"a": 3.833, "c": 22.613}, "sites": [["Pa", "3a", 0, 0, 0], ["H", "3a", 0, 0, 0.3342], ["Br", "3a", 0, 0, 0.758], ["Cl", "3a", 0, 0, 0.5839]]}}, "values": {"formation_energy_eV_per_atom": -1.44, "energy_above_hull_meV_per_atom": 1, "cohesive_energy_eV_per_atom": 4.44, "band_gap_eV": 0.0, "states_at_fermi_level_per_eV_per_atom": 0.04, "unenhanced_sommerfeld_coefficient_mJ_per_K2_per_mol_of_atoms": 0.1, "density_g_per_cm3": 6.55, "volume_Å3_per_atom": 22.01, "magnetic_order": "ferromagnetic", "kind_of_order_is_decided_in_this_method": false, "net_moment_μB_per_formula_unit": 2.0, "formation_energy_with_spin_orbit_eV_per_atom": -1.421, "band_gap_with_spin_orbit_eV": 0.0, "states_at_fermi_level_with_spin_orbit_per_eV_per_atom": 0.04, "dimensions_of_bonding": 2, "is_polar": true, "nearest_neighbours_Å": {"Pa–H": 2.21, "Pa–Cl": 2.89, "H–Br": 3.0}, "neighbours": {"Pa": "3 H at 2.21 Å, 3 Cl at 2.89 Å and 3 Br at 3.02 Å", "H": "3 Pa at 2.21 Å", "Br": "3 H at 3.00 Å and 3 Pa at 3.02 Å", "Cl": "3 Pa at 2.89 Å"}, "shortest_distances_of_other_pairs_Å": {"Pa–Pa": 3.83}, "lowest_mixture_of_other_formulas": [{"formula": "PaHBr2", "space_group": "P6_3/mmc", "share_of_atoms": 0.5, "formation_energy_eV_per_atom": -1.279, "structure_is_from": "Alexandria"}, {"formula": "PaCl3", "space_group": "P6_3/m", "share_of_atoms": 0.333, "formation_energy_eV_per_atom": -2.192, "structure_is_by_analogy": true}, {"formula": "PaH3", "space_group": "Pm-3n", "share_of_atoms": 0.167, "formation_energy_eV_per_atom": -0.423, "structure_is_from": "the Materials Project"}], "energy_above_that_mixture_meV_per_atom": 1}, "notes_on_the_results": {"notes": ["The states at the Fermi level are averaged over about 0.1 eV. Its bands overlap so little that this average may be what gives it most of them, so they and the Sommerfeld coefficient are only rough.", "Through its 3 H, 3 Br and 3 Cl, Pa shares faces with 6 Pa.", "The strongest bonds, judged by their lengths, form layers, and the shortest contact between those is Br–Cl at 3.75 Å.", "The formation energy is relative to tetragonal Pa, H₂ molecules, solid Br₂ and Cl₂ molecules.", "The moments on protactinium are the spins alone, without the orbital moment, which opposes the spin and is usually as large or larger. The real moments on protactinium, and their order, may be quite different, and in many such metals they vanish.", "The magnetic order is undecided, since the lowest states are too close to rank with confidence.", "Any gap is under 0.05 eV, as the valence and conduction bands touch or nearly do. DFT can miss strong correlation in the 5f bands of protactinium, so the real states at the Fermi level may be quite different.", "With spin–orbit coupling it has no gap, as the valence and conduction bands, of both spins together, touch. Without it there is none, as they touch."]}, "run_times": {"relaxation_and_ground_state": ["The learned potential PET-MAD, first guess at the structure, which DFT may not use (4 atoms): 12 s on 4 vCPUs (AMD EPYC).", "r²SCAN+rVV10 single point, 9 runs: from 5 s (4 atoms, 108 k-points, spin-polarised) to 17 s (8 atoms, 169 k-points, spin-polarised, light settings) on 4 vCPUs, summing to 98 s.", "r²SCAN+rVV10 single point, 6 runs (spin-polarised, light settings): from 7 s (8 atoms, 196 k-points) to 12 s (16 atoms, 108 k-points) on 16 vCPUs, summing to 59 s.", "r²SCAN+rVV10 relaxation, 6 runs (spin-polarised): from 10 s (8 atoms, 200 k-points, 7 steps) to 53 s (8 atoms, 1,568 k-points, 5 steps) on 16 vCPUs, summing to 2.2 min.", "r²SCAN+rVV10 single point with band energies, 4 runs (4 atoms, 3,136 k-points, spin-polarised): from 19 s (bands at 968 k-points) to 31 s (bands at 29 k-points) on 16 vCPUs, summing to 98 s.", "r²SCAN+rVV10 single point with density of states (4 atoms, 1,728 k-points, spin-polarised): 16 s on 16 vCPUs (Intel Xeon).", "r²SCAN+rVV10+SOC single point with density of states (4 atoms, 1,728 k-points): 29 s on 16 vCPUs (Intel Xeon).", "r²SCAN+rVV10+SOC single point with band energies (4 atoms, 1,728 k-points, bands at 15 k-points): 47 s on 16 vCPUs (Intel Xeon).", "Together these used 1.8 vCPU-hours."]}}